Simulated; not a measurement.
{"formula": "AgCu2IrCl8", "space_group": "P-1", "property": "magnetic ground state among collinear orders", "method": {"name": "r²SCAN", "program": "dft", "known_error": "On oxides and halides that come out as metals without a U in our tests, it told rightly whether a magnet has a net moment or is an antiferromagnet in 25 of 44, and gave moments to 32 of 38 that have no magnetic order. Its competing phases and elements may have used any of our builds. Put on one zero, their energies agreed within 0.13 meV per atom in nine of ten, but about one magnetic run in fifty ended in another state."}, "notes": ["The moments are spins alone, and a site's is that within a sphere whose radius is about 0.4 of its atom's shortest bond.", "A label such as Cl2 counts that element's sites, in the structure's order.", "The values with spin–orbit coupling rest on a further run, with no atom moved and the spins started along c. All the others leave it out.", "r²SCAN binds monovalent Cu in halides too weakly against divalent Cu and the metal, by 0.3 to 0.5 eV for each Cu atom in our tests against measurement. So it makes the real CuCl, CuBr and CuI unstable, and halides with less Cu too stable.", "Without a U, r²SCAN can turn an insulating oxide or halide with moments into a metal.", "r²SCAN can give a metal moments that are too large, or that the real one lacks, and can choose the wrong order."], "caution": "Some of these results are doubtful; see the notes after them.", "structure": {"cell": {"a": 5.94, "b": 6.604, "c": 7.874, "alpha": 68.12, "beta": 86.52, "gamma": 72.9}, "sites": [["Ag", "1a", 0, 0, 0], ["Cu", "2i", 0.4535, 0.3289, 0.1955], ["Ir", "1b", 0, 0, 0.5], ["Cl", "2i", 0.0924, 0.1906, 0.6715], ["Cl", "2i", 0.0903, 0.2616, 0.2275], ["Cl", "2i", 0.3877, 0.7659, 0.5279], ["Cl", "2i", 0.4312, 0.721, 0.067]], "relaxed_in": "r²SCAN", "starting_structure": "a calculated one from the Alexandria database"}, "values": {"magnetic_order": "antiferromagnetic", "kind_of_order_is_decided_in_this_method": true, "net_moment_μB_per_formula_unit": 0.0, "site_moments_μB": {"Cu": [0.36, -0.36], "Ir": [0.19, -0.19], "Cl2": [0.04, -0.04], "Cl3": [0.05, -0.05]}, "with_spin_orbit": {"sizes_of_spin_moments_μB": {"Cu": 0.34, "Ir": 0.15}}, "without_it_on_the_same_k_points": {"sizes_of_spin_moments_μB": {"Cu": 0.36, "Ir": 0.19}}, "list_of_orders": [{"order": "the ground state's order (spins opposed in all of the Cu–Cu pairs at 3.19 Å, none at 5.08 Å and all at 5.79 Å)", "energy_meV_per_magnetic_atom": -2.2}, {"order": "parallel spins", "energy_meV_per_magnetic_atom": 0}, {"order": "spins opposed in all of the Cu–Cu pairs at 3.19 Å, all at 5.08 Å and all at 5.79 Å (no moment on Ir)", "energy_meV_per_magnetic_atom": 2.3}, {"order": "spins opposed in all of the Cu–Cu pairs at 3.19 Å, all at 5.08 Å and none at 5.79 Å (no moment on Ir)", "energy_meV_per_magnetic_atom": 3.4}]}, "ground_state": {"method": "r²SCAN", "program": "dft", "energy_above_hull_meV_per_atom": 50}, "notes_on_the_results": {"notes": ["By their coarse meshes of k-points, the list's energies can be several meV off.", "Spins are opposed in all of the Cu–Cu pairs at 3.20 Å and in none of the Cu–Ir pairs at 3.73 Å. The spins form (010) layers 2.0 Å apart, three up and three down.", "This is the lowest state found from nine collinear starts. The list's distances and energies, per Cu or Ir atom, are from rougher runs with fewer k-points, on the structure relaxed from parallel spins. With the two compared states relaxed and with the full k-points, this state lies 4.3 meV per Cu or Ir atom below parallel spins. The list leaves out further states, from +6.8 up."]}}